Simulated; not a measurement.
{"formula": "La2InSb", "space_group": "Cmcm", "property": "plasma frequency and Fermi velocity", "method": {"name": "r²SCAN+rVV10", "program": "The DFT code and BoltzTraP2 26.3.1", "known_error": "In our tests on 28 metals, its plasma frequencies missed the measured ones by 13% in the median and were mostly too high, most of all in the magnets Fe and FeSn, at 1.7 and 2.6 times the measured."}, "notes": ["BoltzTraP2 interpolated the bands from 371 irreducible k-points. The sums over the Fermi surface are at 300 K, without spin–orbit coupling. The plasma frequency is Drude's, unscreened. All electrons are taken to have one mean free path λ, which isn't calculated. Correlations that make electrons heavier are left out."], "structure": {"cell": {"a": 4.719, "b": 25.408, "c": 4.568}, "sites": [["La", "4c", 0, 0.0636, 0.25], ["La", "4c", 0, 0.3153, 0.25], ["In", "4c", 0, 0.4623, 0.25], ["Sb", "4c", 0, 0.1885, 0.25]], "relaxed_in": "r²SCAN+rVV10", "starting_structure": "a calculated one from the Alexandria database"}, "values": {"plasma_frequency_eV": 1.96, "rms_fermi_velocity_1e5_m_per_s": 3.46, "resistivity_times_mean_free_path_1e-16_ohm_m2": 46.6, "lowest_plasma_frequency_eV": 0.7, "highest_plasma_frequency_eV": 2.37, "resistivity_times_mean_free_path_along_best_axis_1e-16_ohm_m2": 32.5, "resistivity_times_mean_free_path_along_worst_axis_1e-16_ohm_m2": 312}, "ground_state": {"method": "r²SCAN+rVV10", "program": "dft", "energy_above_hull_meV_per_atom": 37, "magnetic_order": "none"}, "notes_on_the_results": {"notes": ["The plasma frequency is 2.37 eV along a, 2.32 along c and 0.70 along b, with a root mean square of 1.96. On their own k-mesh, these sums have 0.42 states per eV and atom at the Fermi level.", "The resistivity times λ is 32.5 × 10⁻¹⁶ Ω m² along c, 32.9 along a and 312 along b, with a harmonic mean of 46.6."]}, "run_times": {"this_property": ["r²SCAN+rVV10 single point with band energies, 5 runs (8 atoms, 168 k-points): from 11 s (bands at 65 k-points) to 27 s (bands at 320 k-points) on 16 vCPUs (AMD EPYC), summing to 90 s.", "BoltzTraP2, band interpolation and Boltzmann transport, 3 runs (8 atoms, 6 bands): from 2 s (65 irreducible k-points) to 3 s (371 irreducible k-points) on 4 vCPUs (AMD EPYC), summing to 7 s.", "Together these used 24 vCPU-minutes."]}}